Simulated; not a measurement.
{"formula": "ScRu", "space_group": "Imma", "property": "orbital make-up of the electronic states", "method": {"name": "r²SCAN, with Löwdin's projections of the states", "program": "our DFT code", "known_error": "In our tests on 61 crystals, our DFT code and VASP agreed within 0.05 eV on a centre and 1 point on a share nine times in ten, but another choice of orbitals often changes a share by 10 to 60% of itself, and typically moves a centre by 0.1 eV, or by 0.3 for an early metal's d and 0.7 for a metal's p."}, "notes": ["Our DFT code projects the states on free atoms' orbitals, made orthogonal by Löwdin's method, and our own script averages over energy, so counts and shares are approximate.", "A shell's centre is the mean energy of the middle 80% of its filled states, over all its element's atoms, and its marks are the means around their 10% and 90% points. Its count includes its share of the bonds, so a formally empty shell has one too.", "Energies are from the Fermi level, and states are counted down to −12 eV, or −17 for Sc 3d. A shell may have gaps between its marks, so its centre is a mean and needn't be a level. Weight in a distant band can pull a mark far out, and the centre too.", "Densities of states are of both spins, and are converged to about 5%, except beside narrow peaks and in dips. Those at the Fermi level are averaged over about 0.1 eV, so beside a steep edge they take in its tail.", "The rest of the states lies in shells that aren't named, such as most elements' outer s, or in no orbital, as between the atoms. Most metals' empty p shells aren't projected on, so their neighbours' counts and shares take in part of that weight.", "The d shell of Sc is wide enough to take in part of the neighbours' states, so its weight in the filled states and at the Fermi level can be too high."], "structure": {"cell": {"a": 3.183, "b": 4.356, "c": 9.577}, "sites": [["Sc", "4e", 0, 0.25, 0.1133], ["Ru", "4e", 0, 0.25, 0.6356]], "relaxed_in": "r²SCAN", "starting_structure": "a calculated one from the Alexandria database"}, "values": {"filled_shells": {"Sc 3d": {"electrons_per_atom": 1.8, "centre_eV": -2.31, "lower_mark_eV": -3.9, "upper_mark_eV": -0.8}, "Ru 4d": {"electrons_per_atom": 7.5, "centre_eV": -2.5, "lower_mark_eV": -3.9, "upper_mark_eV": -1.1}}, "states_at_the_fermi_level_per_eV_per_atom": 0.53, "mean_states_per_eV_per_atom_in_ranges_from_the_fermi_level": {"−1.5 to 0 eV": 0.73, "−0.3 to 0 eV": 0.41, "0 to 0.3 eV": 0.68, "0 to 1.5 eV": 0.89}, "shares_at_the_fermi_level_percent": {"Ru 4d": 57, "Sc 3d": 28, "the rest": 15}, "states_at_the_fermi_level_per_eV_per_atom_of_its_element": {"Sc 3d": 0.3, "Ru 4d": 0.6}}, "ground_state": {"method": "r²SCAN", "program": "our DFT code", "energy_above_hull_meV_per_atom": 97, "magnetic_order": "none"}, "notes_on_the_results": {"notes": ["Within 1.5 eV of the Fermi level the density of states, per eV and atom and averaged over about 0.1 eV, is highest (1.63) at the lower end of that range. Within 1.5 eV of the Fermi level it is lowest (0.28) at −0.30 eV.", "The remaining notes are on the crystal's structure and ground state.", "The crystal lies 97 meV per atom above another structure of this formula, a measured one (COD 1523180) in space group Pm-3m."]}, "run_times": {"this_property": ["Our DFT code, r²SCAN single point with density of states (4 atoms, 12×12×12 k-mesh, 22×22×22 k-mesh for the density of states): 24 s on 16 vCPUs (Intel Xeon)."]}}